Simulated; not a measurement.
{"formula": "BaRuO3", "space_group": "P6_3/mmc", "property": "magnetic ground state among collinear orders", "method": {"name": "r²SCAN", "program": "dft", "known_error": "On oxides and halides that come out as metals without a U in our tests, it told rightly whether a magnet has a net moment or is an antiferromagnet in 25 of 44, and gave moments to 32 of 38 that have no magnetic order."}, "notes": ["The moments are spins alone, and a site's is that within a sphere whose radius is about 0.4 of its atom's shortest bond. That holds only a third to three quarters of a 4d or 5d ion's spin.", "A label such as Ru1 counts that element's sites, in the structure's order.", "The measured crystal that matches it was made under high pressure, and may be only metastable at normal pressure.", "Without a U, r²SCAN can turn an insulating oxide or halide with moments into a metal.", "r²SCAN can give a metal moments that are too large, or that the real one lacks, and can choose the wrong order."], "caution": "Some of these results are doubtful; see the notes after them.", "structure": {"cell": {"a": 5.744, "c": 14.124}, "sites": [["Ba", "2b", 0, 0, 0.25], ["Ba", "4f", "1/3", "2/3", 0.0906], ["Ru", "2a", 0, 0, 0], ["Ru", "4f", "1/3", "2/3", 0.6564], ["O", "6h", 0.5148, 0.0296, 0.25], ["O", "12k", 0.1645, 0.329, 0.5801]], "relaxed_in": "r²SCAN", "starting_structure": "a measured one from the Crystallography Open Database"}, "values": {"magnetic_order": "ferromagnetic", "kind_of_order_is_decided_in_this_method": true, "net_moment_μB_per_formula_unit": 2.0, "magnetisation_T": 0.35, "site_moments_μB": {"Ru1": 1.15, "Ru2": 1.11, "O1": 0.08, "O2": 0.22}, "spin_polarisation_at_fermi_level_percent": -100, "whole_band_gap_of_the_insulating_spin_eV": 1.0, "list_of_orders": [{"order": "parallel spins", "energy_meV_per_magnetic_atom": 0}, {"order": "spins opposed in all of the Ru2–Ru2 pairs at 2.63 Å and none of the Ru1–Ru2 pairs at 3.98 Å", "energy_meV_per_magnetic_atom": 13.4}, {"order": "spins opposed in none of the Ru2–Ru2 pairs at 2.63 Å and 1/3 of the Ru1–Ru2 pairs at 3.98 Å", "energy_meV_per_magnetic_atom": 44}, {"order": "spins opposed in none of the Ru2–Ru2 pairs at 2.63 Å and all of the Ru1–Ru2 pairs at 3.98 Å (0.6 to 1.1 μB on Ru)", "energy_meV_per_magnetic_atom": 113}]}, "measured": ["Measurements find no magnetic order (quoted by Dasari et al., arXiv:1511.01371, 2015).", "Measured on BaRuO3 (3C cubic perovskite, Pm-3m): saturation moment per atom 0.16 μB."], "ground_state": {"method": "r²SCAN", "program": "dft", "energy_above_hull_meV_per_atom": 0}, "notes_on_the_results": {"notes": ["By their coarse meshes of k-points, the list's energies can be several meV off.", "The polarisation is averaged over about 0.1 eV, and is negative since it favours the minority spin.", "The pairs that O bridges at over 140° are Ru–O–Ru at 3.98 Å (178°).", "This is the lowest state found from 25 collinear starts. The list's distances and energies, per Ru, are from rougher runs with fewer k-points, on one structure close to the final one. With the two compared states relaxed and with the full k-points, the best other state lies 14.7 meV per Ru higher. The list leaves out further states, from +117 up.", "The Ru ions lie on a symmetry axis and, by a rough count from the net moment, may have their d level partly filled, and no run started from a Jahn–Teller distortion that alternates from ion to ion. So r²SCAN could have missed a gap that needs such a distortion, or an order of the orbitals or charges.", "It is a half-metal, with its gap in the majority spin.", "The ground state leaves out spin–orbit coupling, which is strong on Ru, and can change or remove the moments, and with them the order and any gap."]}}